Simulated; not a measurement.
{"formula": "La2Au2Ga", "space_group": "P4/mbm", "property": "Bader charges", "method": {"name": "r²SCAN, with Bader's analysis of the density", "program": "our DFT code", "known_error": "In our tests on over 100 crystals, our DFT code's and VASP's mean charges of an element differed by 0.01 e in the median, and by about 0.3 e at most, in perchlorates, where our DFT code's match a calculation with all the electrons."}, "notes": ["A Bader charge is not an oxidation state: in a salt it's usually smaller, and in an alloy it also counts how the atoms share the space.", "Our own script averages the atoms' charges, and gives any maximum of the density on a bond between two like atoms of a non-metal or metalloid to those atoms.", "Electrons between the atoms, as in an electride, count as an atom's unless the density has a maximum there.", "The values leave out spin–orbit coupling."], "values": {"mean_charges_e": {"La": 1.54, "Au": -1.27, "Ga": -0.53}, "mean_basin_volumes_Å3": {"La": 22.5, "Au": 28.1, "Ga": 28.0}}, "structure": {"cell": {"a": 8.016, "c": 4.017}, "sites": [["La", "4g", 0.1773, 0.6773, 0], ["Au", "4h", 0.3733, 0.8733, 0.5], ["Ga", "2b", 0, 0, 0.5]], "relaxed_in": "r²SCAN", "starting_structure": "a calculated one from the Alexandria database"}, "ground_state": {"method": "r²SCAN", "program": "our DFT code", "energy_above_hull_meV_per_atom": 104, "magnetic_order": "none"}, "run_times": {"this_property": ["Our DFT code, r²SCAN single point with Bader charges (10 atoms, 350 k-points): 30 s on 4 vCPUs (AMD EPYC)."]}}